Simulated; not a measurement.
{"formula": "Ba3Pt2Sn7", "space_group": "Cmmm", "property": "Mössbauer parameters", "of": {"nucleus": "119Sn"}, "method": {"name": "r²SCAN", "program": "dft", "known_error": "In our tests its isomer shifts missed 27 measured ones by 0.12 mm/s on average, and its splittings were typically a quarter off, and too large for tin(II)."}, "notes": ["The parameters are for atoms at rest. Velocities are for the γ ray of 23.87 keV. The splitting has the sign of eQVzz, for the excited level's tabulated quadrupole moment Q of −132 mb (Stone, IAEA, INDC(NDS)-0833, 2021). A site's number counts its element's sites in the structure's order.", "The isomer shift is against CaSnO₃ or SnO₂, from the density at the nucleus by a straight line that is fitted to the measured shifts of 27 sites. How well it ranks similar crystals hasn't been tested.", "Spin–orbit coupling is left out, which can move the gradients at and beside Pt and Sn. In our tests it moved some heavy elements' by next to nothing, and Bi's in Bi₂Se₃ by over half."], "structure": {"cell": {"a": 4.818, "b": 29.121, "c": 4.918}, "sites": [["Ba", "2a", 0, 0, 0], ["Ba", "4j", 0, 0.3187, 0.5], ["Pt", "4i", 0, 0.129, 0], ["Sn", "2c", 0.5, 0, 0.5], ["Sn", "4i", 0, 0.2206, 0], ["Sn", "4i", 0, 0.4135, 0], ["Sn", "4j", 0, 0.0863, 0.5]], "relaxed_in": "r²SCAN", "starting_structure": "a guess, made by putting other elements into a known structure and scaling its cell"}, "values": {"sites": {"Sn1": {"isomer_shift_mm_per_s": 2.66, "quadrupole_splitting_mm_per_s": -0.86, "Vzz_1e21_V_per_m2": 10.2, "asymmetry": 0.23, "Vzz_axis": "along b"}, "Sn2": {"isomer_shift_mm_per_s": 2.05, "quadrupole_splitting_mm_per_s": -1.1, "Vzz_1e21_V_per_m2": 13.1, "asymmetry": 0.3, "Vzz_axis": "along a"}, "Sn3": {"isomer_shift_mm_per_s": 2.26, "quadrupole_splitting_mm_per_s": -1.8, "Vzz_1e21_V_per_m2": 21.7, "asymmetry": 0.13, "Vzz_axis": "along c"}, "Sn4": {"isomer_shift_mm_per_s": 2.25, "quadrupole_splitting_mm_per_s": -1.5, "Vzz_1e21_V_per_m2": 17.6, "asymmetry": 0.39, "Vzz_axis": "along a"}}, "mean_isomer_shift_mm_per_s": 2.25}, "ground_state": {"method": "r²SCAN", "program": "dft", "energy_above_hull_meV_per_atom": 87, "magnetic_order": "none"}, "notes_on_the_results": {"notes": ["By Löwdin's projections, Sn2's valence shell holds 1.40 s and 2.78 p electrons, of which the p orbital along the axis of Vzz holds 0.80 electrons, and the two across it 0.99 each on average; Sn3's valence shell holds 1.48 s and 2.54 p electrons, of which the p orbital along the axis of Vzz holds 0.71 electrons, and the two across it 0.92 each on average; Sn4's valence shell holds 1.49 s and 2.55 p electrons, of which the p orbital along the axis of Vzz holds 0.74 electrons, and the two across it 0.91 each on average. These counts move charge from anions to cations, so they compare only between sites with like neighbours, and to about 0.03 electron. In our tests such counts followed large changes of a gradient, but not always those of about 10%. In a few test crystals an s electron was worth about +3.6 mm/s of shift, and a p electron −0.4."]}, "run_times": {"this_property": ["r²SCAN single point with electric field gradients, 2 runs (12 atoms): 15 s (280 k-points) and 22 s (640 k-points) on 16 vCPUs.", "r²SCAN single point (12 atoms, 280 k-points): 24 s on 16 vCPUs (Intel Xeon).", "Together these used 16 vCPU-minutes."]}}